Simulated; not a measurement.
{"material": "amorphous SiO₂/largely crystalline HfO₂ with an oxide layer of 75% P and 25% Ta", "family": "dipole layers between amorphous silica and largely crystalline hafnia", "design": {"dopant": "Ta", "codopant": "P", "share": 75}, "added_cations_1e14_per_cm2": {"P": 5.44, "Ta": 1.81}, "method": "Learned potentials made this structure. NEP89 quenched the two films, and PET-MAD relaxed them, and then, with every mass set to 25 u, melted the middle of the stack at 5000 K, held it at 3200 K for 4.5 ps, cooled it to 1400 K in 9 ps and then to 100 K, and relaxed it. r²SCAN at 500 eV (PAW, Γ point, dipole correction) then relaxed it for up to 12 steps, towards 0.12 eV/Å. Atoms tagged 0 stayed where the potentials put them, and those tagged 2 moved as one body. The undoped stacks' and crystalline oxides' values were calculated beforehand in the DFT code, with the same PAW files. A threshold shift is the vacuum step of a blank, which is the same stack with a layer of HfO₂, less this stack's. In trials with P alone, no chain of bonds joined the silica to the hafnia in 3 of 16 cells. The shift of such a cell is that of two separate faces with the oxide between them, and not of a bonded gate stack.", "check_against_measurements": "This method missed its check: for six elements, differences between mean shifts were 0.32 V off, where 0.25 was allowed and predicting no change gives 0.44. That supports a large change's direction, and not its size. The other quantities are unchecked.", "limits": "There is no silicon channel, gate metal or fixed charge, and the layer was put at the interface by hand. The potentials have no explicit long-range electrostatics. PET-MAD's energies favour large dipoles more than r²SCAN's do, so it probably exaggerates differences between layers. The slab's free faces can set its gap. The melt's height is fixed by an assumed volume for each oxide, which the added thickness mostly repeats.", "note": "This is one small glass. Its step scatters from glass to glass by 0.6 to 1.2 V, depending on the layer, so only the mean of many is a prediction. A state's shares are as the DFT code divides it among the atoms, and another division would give other shares.", "zero_of_the_shifts": "The blank only adds HfO₂ to HfO₂, which should shift nothing, yet its vacuum step lies 0.26 ± 0.05 V from that of the stack with no layer, for an unknown cause. So the zero of these shifts is unsure by about that much, and those from the blank were mostly more negative than the measured ones.", "r2SCAN": {"vacuum_step_hafnia_less_silica_eV": -1.572, "slab_gap_eV": 3.792, "highest_filled_state_shares": {"Si": 0.0, "O": 0.95, "Hf": 0.02, "Ta": 0.0, "P": 0.03}, "lowest_empty_state_shares": {"Si": 0.0, "O": 0.33, "Hf": 0.01, "Ta": 0.63, "P": 0.03}, "threshold_shift_V": -0.45, "largest_force_left_eV_per_angstrom": 0.116, "dopants": {"P": {"effective_coordination_number": 3.82, "oxygen_bond_angstrom": 1.54, "share_of_its_oxygens_on_Si": 0.09, "share_of_its_oxygens_on_Hf": 0.45}, "Ta": {"effective_coordination_number": 4.98, "oxygen_bond_angstrom": 1.96, "share_of_its_oxygens_on_Si": 0.0, "share_of_its_oxygens_on_Hf": 0.55}}, "Si_O_Si_bridges": 47, "oxygens_on_one_Si": 2, "O_O_bonds": 0}, "structure_from_the_learned_potentials": {"cell_angstrom": [10.5, 10.5, 30.0], "elements": "Si O Si O Si O Si Si O O O Si O Si O O O Si O O O O Si O Si O O O O Si O O O O O O Si Si Si Si Si O O O O O Si O O O O O O O O O Si O O O Si Si O O O Si O Si O O Si Si O O Hf Hf O O Hf O Hf O O O O Hf Hf O Hf O Hf O O Hf O O O O O Hf O Hf O O O O Hf O O O O Hf O O Hf O O Hf Hf O O Hf O Hf Hf O Hf O O O Hf O O O Hf O O O O O O Hf Hf O O Ta O O O O O P P O P O Ta O P O O O O P O O O O P O O O", "tags": "0101000011111101111111011001100100101110100001111000001000010100110100101212211221211221122211122111212111112212111122111222121212212212221212221111111111111111111111111111", "positions_angstrom": [[3.743, 9.258, 7.152], [4.933, 4.069, 10.654], [0.996, 9.025, 6.311], [3.604, 1.891, 10.664], [5.669, 6.847, 7.318], [3.729, 0.395, 7.366], [1.188, 6.043, 5.991], [9.689, 3.949, 5.76], [8.591, 9.185, 12.616], [2.909, 9.01, 12.328], [8.53, 4.004, 12.438], [8.718, 1.229, 9.221], [1.275, 7.859, 10.273], [1.544, 4.306, 10.535], [6.398, 7.084, 8.743], [7.756, 6.654, 12.931], [4.048, 3.034, 12.93], [7.464, 5.227, 12.242], [0.135, 4.512, 9.801], [9.02, 10.496, 10.249], [6.057, 4.748, 12.87], [1.57, 3.167, 11.684], [3.985, 4.706, 6.113], [8.92, 1.33, 12.514], [2.888, 2.297, 12.074], [5.349, 4.508, 5.187], [6.988, 3.467, 7.02], [8.645, 2.519, 10.213], [2.375, 0.943, 12.7], [10.188, 5.199, 8.425], [9.614, 4.097, 7.387], [0.368, 9.989, 12.105], [8.946, 6.193, 8.71], [3.477, 3.138, 6.351], [1.891, 5.652, 11.326], [4.702, 2.614, 8.433], [5.381, 3.502, 12.121], [8.571, 7.704, 12.013], [3.995, 3.153, 9.727], [4.295, 1.884, 7.048], [8.168, 2.56, 11.778], [2.595, 9.152, 6.003], [4.532, 5.652, 7.363], [8.241, 4.316, 5.054], [0.747, 9.041, 7.921], [2.633, 3.966, 9.381], [1.022, 6.964, 11.595], [7.937, 7.896, 10.539], [9.937, 6.86, 11.737], [8.18, 1.117, 6.016], [0.695, 7.567, 5.644], [9.844, 1.242, 8.026], [0.072, 10.287, 5.822], [0.232, 5.026, 5.174], [1.987, 10.276, 10.144], [2.716, 5.594, 5.588], [6.854, 4.629, 5.869], [5.634, 1.477, 6.236], [7.288, 1.22, 8.427], [6.542, 2.374, 11.913], [9.772, 1.103, 6.374], [9.334, 10.413, 11.866], [5.046, 8.304, 6.815], [3.22, 8.6, 8.545], [7.345, 5.399, 10.627], [7.665, 6.613, 9.605], [6.85, 6.189, 6.379], [1.774, 8.954, 9.202], [0.929, 5.877, 7.602], [10.278, 2.436, 5.576], [1.916, 10.218, 11.771], [7.044, 1.832, 6.931], [8.898, 10.364, 19.284], [3.082, 3.061, 22.933], [5.965, 1.394, 18.957], [1.833, 6.553, 24.519], [5.936, 4.808, 24.943], [5.669, 5.703, 15.308], [3.101, 10.18, 20.703], [0.686, 4.804, 24.946], [1.834, 3.056, 24.519], [4.272, 1.252, 21.321], [8.331, 3.055, 22.933], [7.119, 1.7, 20.546], [7.695, 7.567, 18.702], [9.745, 8.304, 23.415], [7.083, 3.056, 24.52], [4.762, 3.017, 19.405], [3.212, 2.987, 20.825], [0.689, 8.304, 24.94], [4.496, 8.308, 23.415], [5.61, 10.057, 23.13], [4.368, 4.777, 21.267], [5.632, 4.792, 19.166], [10.082, 2.892, 19.412], [0.688, 1.306, 24.942], [8.33, 6.559, 22.933], [9.562, 1.242, 21.337], [9.529, 4.828, 21.408], [5.893, 8.32, 19.078], [3.129, 4.809, 24.891], [8.378, 6.676, 20.795], [0.359, 6.552, 23.13], [3.985, 2.804, 16.45], [4.834, 6.617, 19.516], [1.781, 7.077, 19.623], [7.885, 9.957, 20.9], [9.637, 6.096, 19.35], [0.361, 3.056, 23.129], [3.08, 10.055, 22.932], [6.836, 8.091, 20.938], [9.746, 4.804, 23.416], [2.003, 4.571, 20.279], [7.209, 4.78, 20.359], [0.068, 0.837, 19.646], [10.161, 8.54, 17.593], [8.38, 1.309, 24.891], [1.832, 10.054, 24.516], [9.156, 6.805, 17.511], [1.314, 9.654, 19.788], [5.954, 10.124, 19.981], [9.746, 1.306, 23.416], [5.938, 1.306, 24.945], [7.082, 6.557, 24.518], [8.537, 3.171, 20.794], [3.13, 8.306, 24.89], [3.227, 6.458, 20.805], [3.13, 1.308, 24.884], [3.878, 8.358, 21.275], [8.377, 4.807, 24.888], [4.496, 4.807, 23.416], [9.213, 4.434, 17.451], [8.381, 8.306, 24.891], [8.33, 10.058, 22.934], [0.561, 4.69, 18.835], [5.609, 3.056, 23.131], [3.08, 6.556, 22.933], [5.938, 8.309, 24.942], [4.162, 10.12, 16.336], [0.357, 10.055, 23.13], [7.438, 3.932, 15.806], [4.498, 1.306, 23.414], [7.084, 10.056, 24.52], [5.609, 6.558, 23.128], [1.901, 9.283, 14.684], [3.943, 6.558, 15.888], [3.833, 0.89, 18.556], [1.89, 10.135, 17.376], [1.422, 7.322, 13.141], [9.357, 8.375, 21.31], [7.215, 2.908, 18.11], [6.946, 5.412, 16.067], [5.656, 9.437, 16.275], [8.063, 6.406, 15.792], [8.338, 3.224, 17.011], [5.369, 7.957, 16.808], [1.393, 8.15, 18.113], [9.032, 2.02, 16.575], [3.366, 10.229, 17.675], [6.66, 5.472, 17.571], [2.89, 4.977, 15.532], [3.643, 7.46, 14.225], [2.714, 7.572, 16.795], [3.194, 3.994, 16.775], [0.666, 6.287, 17.462], [1.886, 3.756, 17.556], [1.858, 1.507, 20.561], [6.293, 10.078, 17.551], [2.445, 8.36, 13.703], [3.685, 9.045, 18.683], [4.035, 5.118, 17.563], [6.234, 9.552, 14.953]]}, "structure_after_r2SCAN": {"cell_angstrom": [10.5, 10.5, 30.0], "elements": "Si O Si O Si O Si Si O O O Si O Si O O O Si O O O O Si O Si O O O O Si O O O O O O Si Si Si Si Si O O O O O Si O O O O O O O O O Si O O O Si Si O O O Si O Si O O Si Si O O Hf Hf O O Hf O Hf O O O O Hf Hf O Hf O Hf O O Hf O O O O O Hf O Hf O O O O Hf O O O O Hf O O Hf O O Hf Hf O O Hf O Hf Hf O Hf O O O Hf O O O Hf O O O O O O Hf Hf O O Ta O O O O O P P O P O Ta O P O O O O P O O O O P O O O", "tags": "0101000011111101111111011001100100101110100001111000001000010100110100101212211221211221122211122111212111112212111122111222121212212212221212221111111111111111111111111111", "positions_angstrom": [[3.743, 9.258, 7.152], [4.954, 4.07, 10.684], [0.996, 9.025, 6.311], [3.589, 1.932, 10.696], [5.669, 6.847, 7.318], [3.729, 0.395, 7.366], [1.188, 6.043, 5.991], [9.689, 3.949, 5.76], [8.558, 9.238, 12.617], [2.962, 9.262, 12.316], [8.562, 4.052, 12.439], [8.714, 1.26, 9.221], [1.327, 7.96, 10.327], [1.593, 4.39, 10.504], [6.398, 7.084, 8.743], [7.843, 6.678, 12.946], [4.079, 3.042, 12.966], [7.48, 5.262, 12.272], [0.162, 4.541, 9.803], [8.991, 10.535, 10.258], [6.073, 4.794, 12.92], [1.614, 3.314, 11.7], [3.985, 4.706, 6.113], [8.964, 1.386, 12.513], [2.88, 2.387, 12.098], [5.349, 4.508, 5.187], [6.988, 3.467, 7.02], [8.648, 2.562, 10.202], [2.216, 1.086, 12.693], [10.188, 5.199, 8.425], [9.614, 4.097, 7.387], [0.349, 9.996, 12.063], [8.946, 6.193, 8.71], [3.477, 3.138, 6.351], [1.979, 5.745, 11.242], [4.702, 2.614, 8.433], [5.408, 3.536, 12.166], [8.668, 7.743, 12.048], [4.017, 3.169, 9.738], [4.295, 1.884, 7.048], [8.199, 2.61, 11.779], [2.595, 9.152, 6.003], [4.532, 5.652, 7.363], [8.241, 4.316, 5.054], [0.747, 9.041, 7.921], [2.675, 4.0, 9.365], [1.179, 7.055, 11.657], [8.078, 7.871, 10.547], [10.114, 7.015, 11.954], [8.18, 1.117, 6.016], [0.695, 7.567, 5.644], [9.844, 1.242, 8.026], [0.072, 10.287, 5.822], [0.232, 5.026, 5.174], [1.96, 10.376, 10.091], [2.716, 5.594, 5.588], [6.854, 4.629, 5.869], [5.634, 1.477, 6.236], [7.288, 1.22, 8.427], [6.579, 2.422, 11.944], [9.772, 1.103, 6.374], [9.316, 10.453, 11.867], [5.046, 8.304, 6.815], [3.22, 8.6, 8.545], [7.324, 5.438, 10.658], [7.677, 6.623, 9.614], [6.85, 6.189, 6.379], [1.782, 9.008, 9.201], [0.929, 5.877, 7.602], [10.278, 2.436, 5.576], [1.871, 10.354, 11.723], [7.044, 1.832, 6.931], [9.429, 11.362, 19.454], [3.597, 4.072, 23.089], [6.468, 2.384, 19.126], [2.348, 7.564, 24.675], [6.451, 5.819, 25.099], [6.237, 6.622, 15.354], [3.643, 11.188, 20.833], [1.202, 5.815, 25.102], [2.349, 4.067, 24.675], [4.806, 2.268, 21.464], [8.846, 4.066, 23.09], [7.64, 2.711, 20.683], [8.22, 8.521, 18.842], [10.26, 9.315, 23.571], [7.598, 4.067, 24.676], [5.275, 4.015, 19.548], [3.728, 4.0, 20.983], [1.204, 9.315, 25.096], [5.011, 9.319, 23.571], [6.125, 11.068, 23.286], [4.877, 5.776, 21.438], [6.175, 5.769, 19.257], [10.596, 3.897, 19.578], [1.203, 2.317, 25.098], [8.845, 7.57, 23.089], [10.085, 2.25, 21.495], [10.051, 5.843, 21.552], [6.423, 9.295, 19.224], [3.644, 5.82, 25.047], [8.924, 7.68, 20.92], [0.874, 7.563, 23.286], [4.477, 3.668, 16.624], [5.354, 7.58, 19.638], [2.328, 8.092, 19.75], [8.407, 10.956, 21.057], [10.194, 7.113, 19.473], [0.876, 4.067, 23.285], [3.595, 11.066, 23.088], [7.365, 9.079, 21.069], [10.261, 5.815, 23.572], [2.533, 5.586, 20.407], [7.745, 5.771, 20.46], [0.598, 1.851, 19.808], [10.706, 9.53, 17.768], [8.895, 2.32, 25.047], [2.347, 11.065, 24.672], [9.699, 7.816, 17.627], [1.888, 10.697, 19.886], [6.464, 11.114, 20.143], [10.261, 2.318, 23.572], [6.453, 2.317, 25.101], [7.597, 7.568, 24.674], [9.06, 4.181, 20.959], [3.645, 9.317, 25.046], [3.76, 7.459, 20.95], [3.645, 2.319, 25.04], [4.408, 9.36, 21.415], [8.892, 5.818, 25.044], [5.011, 5.818, 23.572], [9.719, 5.409, 17.615], [8.896, 9.318, 25.047], [8.845, 11.069, 23.09], [1.077, 5.671, 18.971], [6.124, 4.068, 23.287], [3.596, 7.568, 23.089], [6.454, 9.32, 25.098], [4.716, 11.076, 16.464], [0.872, 11.066, 23.286], [7.999, 4.893, 15.922], [5.013, 2.317, 23.57], [7.599, 11.067, 24.676], [6.124, 7.569, 23.284], [1.833, 9.371, 14.658], [4.487, 7.419, 15.99], [4.33, 1.827, 18.711], [2.454, 11.048, 17.429], [1.844, 7.328, 13.135], [9.885, 9.378, 21.46], [7.688, 3.892, 18.216], [7.504, 6.379, 16.155], [6.21, 10.393, 16.41], [8.62, 7.372, 15.886], [8.858, 4.197, 17.155], [5.92, 8.901, 16.87], [1.957, 9.091, 18.198], [9.564, 2.985, 16.764], [3.911, 11.168, 17.797], [7.183, 6.466, 17.653], [3.407, 5.825, 15.657], [3.972, 8.049, 14.263], [3.298, 8.474, 16.904], [3.711, 4.885, 16.906], [1.203, 7.261, 17.568], [2.421, 4.709, 17.734], [2.379, 2.518, 20.741], [6.801, 11.011, 17.724], [2.589, 8.58, 13.696], [4.231, 9.983, 18.791], [4.595, 6.024, 17.644], [6.827, 10.599, 15.118]]}, "run_times": ["melt and quench of 2 cells with the learned potential PET-MAD, 64 runs (172 atoms): 2,113 to 5,304 s each on 4 vCPUs (AMD EPYC, Intel Xeon).", "r²SCAN relaxation, 128 runs (172 atoms): 117 to 1,075 s each on 16 vCPUs (AMD EPYC, Intel Xeon).", "HSE06 single point, 4 runs (172 atoms): 440 to 732 s each on 16 vCPUs (AMD EPYC, Intel Xeon)."]}